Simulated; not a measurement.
{"formula": "Sc6IrO12", "space_group": "R-3", "property": "relaxed structure and formation energy", "method": {"name": "r²SCAN", "program": "dft", "known_error": "On oxides and halides in our tests, it missed measured formation enthalpies by 0.07 eV per atom and volumes by 1% on average. Its competing phases and elements may have used any of our builds. Put on one zero, their energies agreed within 0.13 meV per atom in nine of ten, but about one magnetic run in fifty ended in another state."}, "notes": ["A learned potential took the relaxation's first steps, and DFT finished it. No distortion of lower symmetry was looked for, except any that an order of spins or orbitals brings, so the crystal may be unstable against one.", "The values with spin–orbit coupling rest on a further run, with no atom moved and the spins started along c. All the others leave it out.", "The hull is built from a list of measured and predicted phases of these elements, in the same method. Most of those were relaxed by a learned potential and then loosely by DFT, which in a few left the potential's cell as it was.", "In our tests the cohesive energies of 22 transition metals missed by 0.4 eV per atom on average, and a compound carries its elements' errors in proportion.", "A label such as O1 counts that element's sites, in the structure's order.", "The formation energy is relative to hcp Sc (ferromagnetic in r²SCAN, unlike the real metal; the moments lower that metal by about 40 meV per Sc atom), fcc Ir and O₂ molecules.", "Our list of phases has no other structure of this formula, so none was compared.", "Its gap is called direct or indirect in the zone of the magnetic cell, which is twice as large as the crystal's primitive cell and folds its bands.", "With spin–orbit coupling a gap in r²SCAN is usually too narrow, so it needn't be nearer the real one than the gap without.", "The magnetic orders were compared without spin–orbit coupling, which is strong on Ir, and can change which is lowest.", "r²SCAN can choose the wrong magnetic order, or give one to a crystal that really has none."], "caution": "Some of these results are doubtful; see the notes after them.", "values": {"formation_energy_eV_per_atom": -3.193, "energy_above_hull_meV_per_atom": 4, "cohesive_energy_eV_per_atom": 6.63, "band_gap_eV": 0.95, "gap_is_direct": false, "least_direct_gap_eV": 0.96, "density_g_per_cm3": 5.06, "volume_Å3_per_atom": 11.31, "magnetic_order": "antiferromagnetic", "kind_of_order_is_decided_in_this_method": true, "net_moment_μB_per_formula_unit": 0.0, "formation_energy_with_spin_orbit_eV_per_atom": -3.198, "band_gap_with_spin_orbit_eV": 0.77, "dimensions_of_bonding": 3, "is_polar": false, "nearest_neighbours_Å": {"Ir–O": 1.93, "Sc–O": 2.04}, "neighbours": {"Sc": "7 O (6 at 2.04 to 2.20 and 1 at 2.66 Å)", "Ir": "6 O at 1.93 Å [IrO₆ octahedron, angles 86 to 94°]", "O1": "1 Ir at 1.93 Å and 3 Sc (1 at 2.18, 1 at 2.20 and 1 at 2.66 Å)", "O2": "4 Sc at 2.04 to 2.15 Å"}, "shortest_distances_of_other_pairs_Å": {"Sc–Sc": 3.26, "Sc–Ir": 3.45}, "lowest_mixture_of_other_formulas": [{"formula": "Sc2O3", "space_group": "Ia-3", "share_of_atoms": 0.789, "formation_energy_eV_per_atom": -3.857, "structure_is_from": "the Materials Project"}, {"formula": "IrO2", "space_group": "P4_2/mnm", "share_of_atoms": 0.158, "formation_energy_eV_per_atom": -0.949, "structure_is_from": "the Materials Project"}, {"formula": "O2", "space_group": "C2/m", "share_of_atoms": 0.053, "formation_energy_eV_per_atom": -0.028, "structure_is_from": "the Materials Project"}], "energy_above_that_mixture_meV_per_atom": 4}, "structure": {"cell": {"a": 9.237, "c": 8.721}, "sites": [["Sc", "18f", 0.0343, 0.2498, 0.64], ["Ir", "3a", 0, 0, 0], ["O", "18f", 0.0271, 0.188, 0.8816], ["O", "18f", 0.0252, 0.2177, 0.3953]], "relaxed_in": "r²SCAN", "before_relaxation": {"source": "a calculated one from the Alexandria database", "space_group": "R-3", "cell": {"a": 9.329, "c": 8.798}, "sites": [["Sc", "18f", 0.0331, 0.2488, 0.6396], ["Ir", "3a", 0, 0, 0], ["O", "18f", 0.0239, 0.1874, 0.8808], ["O", "18f", 0.0246, 0.217, 0.3949]]}}, "notes_on_the_results": {"notes": ["Through its 7 O, Sc shares edges with 8 Sc and 1 Ir, and corners with 2 Sc and 1 Ir. Through its 6 O, Ir shares edges with 6 Sc, and corners with 6 Sc.", "The relaxed crystal is itself among the listed phases, one from Alexandria.", "Its band edges weren't searched for again with spin–orbit coupling, so its gap with that may be too wide.", "Without a U, the gap in r²SCAN of a compound with moments on an open d shell can be several times too narrow."]}, "run_times": {"relaxation_and_ground_state": ["The learned potential PET-MAD, first guess at the structure, which DFT may not use (19 atoms): 19 s on 4 vCPUs (AMD EPYC).", "r²SCAN single point, 3 runs (19 atoms): from 8 s (100 k-points, light settings) to 28 s (160 k-points, spin-polarised) on 4 vCPUs, summing to 49 s.", "r²SCAN single point, 7 runs (spin-polarised): from 5 s (19 atoms, 112 k-points, light settings) to 27 s (38 atoms, 80 k-points) on 16 vCPUs (AMD EPYC), summing to 97 s.", "r²SCAN relaxation (19 atoms, 100 k-points, spin-polarised, 6 steps): 4 s on one H100 GPU.", "r²SCAN single point with band energies, 2 runs (38 atoms, 80 k-points, spin-polarised): 4 s (bands at 60 k-points) and 5 s (bands at 174 k-points) on one H100 GPU.", "r²SCAN single point with band energies, 2 runs (38 atoms, spin-polarised): 15 s (32 k-points, bands at 12 k-points) and 23 s (80 k-points, bands at 30 k-points) on 16 vCPUs (AMD EPYC).", "r²SCAN+SOC single point with band energies (38 atoms, 32 k-points, bands at 12 k-points): 4.3 min on 16 vCPUs (AMD EPYC).", "Together these used 1.8 vCPU-hours and 14 s of an H100."]}}